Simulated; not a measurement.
{"formula": "TiNbC2", "space_group": "R-3m", "property": "surface energy and work function", "of": {"face": "(0 0 0 1)", "termination": "half a plane of Ti, with C at 1.24 Å beneath it as cut"}, "method": {"name": "r²SCAN on a slab", "program": "dft", "known_error": "In our r²SCAN tests, work functions were 0.2 eV too low on average and up to 0.7 (37 faces of 16 crystals), and five elements' mean surface energies within 21% of measurement; compounds' are untested."}, "notes": ["The surface stress is rough: in our test on one face of a metal, it went from 0.8 to 1.9 N/m with the mesh and the thickness.", "The cut leaves half of one plane on each side, and a face that ends in a whole plane can have very different values.", "The cut breaks 35.6 Ti–C (2.19 Å), 35.6 Ti–Nb (3.11 Å) and 23.7 Ti–Ti (3.12 Å) bonds per nm², for the two new faces together.", "The slab is bare and stoichiometric. A learned potential (PET-OMat) chose its cut and starting positions, from which r²SCAN relaxed it. A reconstruction may have been missed, and no other thickness was tried."], "caution": "The crystal's structure or ground state is in some doubt; see the notes after the results.", "structure": {"cell": {"a": 3.12, "c": 15.244}, "sites": [["Ti", "3a", 0, 0, 0], ["Nb", "3b", 0, 0, 0.5], ["C", "6c", 0, 0, 0.2518]], "relaxed_in": "r²SCAN", "starting_structure": "a calculated one from the Materials Project", "slab": {"atoms": 24, "thickness_A": 15.2, "surface_cell": {"a": 3.12, "b": 5.4, "gamma": 90.0}}}, "values": {"surface_energy_J_per_m2": 3.92, "work_function_eV": 2.85, "tensile_surface_stress_averaged_over_directions_N_per_m": -1.2, "outer_atoms_move_out_from_slab_middle_A": {"Ti": -0.27}}, "ground_state": {"method": "r²SCAN", "program": "dft", "energy_above_hull_meV_per_atom": 7, "magnetic_order": "none"}, "notes_on_the_results": {"notes": ["The remaining notes are on the crystal's structure and ground state.", "The crystal lies 7 meV per atom above another structure of this formula, one from our own calculations in space group I4_1/amd."]}, "run_times": {"this_property": ["The learned potential PET-OMat, first guess at the structure, which DFT may not use (4 atoms): 8 s on 4 vCPUs (Intel Xeon).", "The learned potential PET-OMat, screening and relaxations of candidate slabs, 3 runs (at most 112 atoms): from 18 s (1 face) to 67 s (12 faces) on 16 vCPUs (AMD EPYC), summing to 2.2 min.", "r²SCAN relaxation in a fixed cell (28 atoms, 72 k-points, cell with vacuum, 6 steps): 23 s on 16 vCPUs (AMD EPYC).", "r²SCAN single point, 2 runs: 65 s (4 atoms, 4,860 k-points) and 1.7 min (28 atoms, 162 k-points, cell with vacuum) on 4 vCPUs (Intel Xeon).", "r²SCAN relaxation in a fixed cell, 4 runs (cell with vacuum): from 22 s (24 atoms, 84 k-points, 5 steps) to 76 s (48 atoms, 42 k-points, 7 steps) on 16 vCPUs (AMD EPYC), summing to 3.3 min.", "r²SCAN single point, 6 runs: from 20 s (8 atoms, 2,340 k-points) to 82 s (48 atoms, 99 k-points, cell with vacuum) on 16 vCPUs (AMD EPYC), summing to 4.3 min.", "r²SCAN single point (4 atoms, 4,950 k-points): 44 s on 4 vCPUs (AMD EPYC).", "Together these used 3.0 vCPU-hours.", "These runs were for 5 cuts of its faces together."]}}